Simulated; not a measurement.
{"formula": "CaY4Al5", "space_group": "P4/mmm", "property": "optical response and colour of a metal", "method": {"name": "r²SCAN", "program": "dft", "known_error": "In our tests on 21 metals, its reflectance near 633 nm missed the measured one by 4 percentage points in the median, but by 19 to 28 in copper, TiN and AuAl₂, and in an earlier test by 38 in VN."}, "notes": ["The spectrum is that of independent particles, without local fields or spin–orbit coupling. The free electrons' damping isn't calculated, but taken as 0.1 eV. The transitions between bands are smeared by 0.1 eV, and their lifetimes, which would smooth peaks and dips, are left out.", "A reflectance is a flat surface's at normal incidence, and the colour is that of its mirror reflection in daylight. They and ε are means over polarisations. The film is free-standing and has that mean ε, and the sunlight is AM1.5G. The sphere is far smaller than the wavelength, and a value for a range is a mean over photon energy.", "The lowest plasmon is taken as the first energy at which ε₁ rises through zero with an ε₂ under 2, or under 5 if that zero is sharp. The strongest peak of energy loss can lie far higher. Over 8 eV ε₁ often grazes zero, so the plasmon can be many eV wide, and another zero could have counted. Its energy hasn't been tested against measurement."], "structure": {"cell": {"a": 3.615, "c": 18.189}, "sites": [["Ca", "1a", 0, 0, 0], ["Y", "2g", 0, 0, 0.2031], ["Y", "2g", 0, 0, 0.4014], ["Al", "1d", 0.5, 0.5, 0.5], ["Al", "2h", 0.5, 0.5, 0.1049], ["Al", "2h", 0.5, 0.5, 0.3025]], "relaxed_in": "r²SCAN", "starting_structure": "a calculated one from the Alexandria database"}, "values": {"unscreened_plasma_energy_of_free_electrons_eV": 3.48, "least_unscreened_plasma_energy_over_polarisations_eV": 2.69, "polarisation_of_plasmon_and_onset": "across c", "lowest_plasmon_eV": 13.39, "interband_onset_eV": null, "reflectance_percent": {"450 nm": 59, "550 nm": 61, "633 nm": 60, "650 nm": 61}, "permittivity_at_633_nm": {"ε1": -1.3, "ε2": 29}, "interband_ε2": {"0.5 eV": 24, "0.75 eV": 13, "1 eV": 19, "1.25 eV": 21, "1.5 eV": 36, "2 eV": 29, "3 eV": 16, "5 eV": 3.9}, "plasmonic_quality_−ε1/ε2_at_633_nm": 0.04, "colour_CIELAB": {"L*": 82, "a*": -1, "b*": 1, "C*": 2}, "sunlight_absorbed_by_an_opaque_piece_percent": 42, "daylight_through_a_10_nm_film_percent": 16, "width_of_hyperbolic_range_eV": 0.0, "absorption_of_a_small_sphere_in_water_um2_per_um3": {"400 to 700 nm": 12, "700 to 1350 nm": 3.3}, "mean_interband_ε2_from_800_to_2500_nm": 21}, "ground_state": {"method": "r²SCAN", "program": "dft", "energy_above_hull_meV_per_atom": 73, "magnetic_order": "none"}, "notes_on_the_results": {"notes": ["The free electrons' plasma energy is 3.48 eV (3.8 across c and 2.7 along c). The plasmon is given for light polarised across c, where the crystal conducts best. That polarisation's ε₁ first rises through zero at 0.67 eV, but with an ε₂ of 12 that is too damped to count as a plasmon. The lowest zero that is sharp, or has little loss, is the plasmon at 13.39 eV.", "Up to 8 eV, the mean ε₂ of the transitions between bands has local peaks of 37 at 1.6 eV and 5.2 at 6.5 eV. For light polarised across c, the ε₂ of the transitions between bands is already over 1 at 0.3 eV, the lowest energy that is looked at, so no onset is given. A clear window, in which it stays under 1 just above the plasmon, is looked for only where the plasmon lies under 5 eV.", "The absorption of a small sphere of it in water has no strong, clear peak between 0.5 and 5 eV, but rises to 138 μm² per μm³ by 5 eV. The sphere's plasmon needs ε₁ near −3.5 and a small ε₂.", "From 0.68 eV to 0.76 eV, ε₁ is negative for one polarisation and positive for another, and that is the widest of several such stretches. But to count as hyperbolic it has to be larger in size than ε₂ in both, and no such range is 0.05 eV wide. Within that stretch it comes nearest at 0.71 eV, where ε is 4.3 + 12i across c and −6.6 + 24i along c."]}, "run_times": {"this_property": ["r²SCAN single point with independent-particle optics (10 atoms, 288 k-points, 130 bands, k·p interpolation between the k-points): 1.7 min on 4 vCPUs (AMD EPYC)."]}}